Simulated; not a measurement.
{"formula": "W", "space_group": "Pm-3n", "property": "electron–phonon coupling and superconductivity", "method": {"name": "Harmonic phonons and their coupling to the electrons by linear response in r²SCAN, without spin–orbit coupling, and then the isotropic Eliashberg equations, with an assumed μ* of 0.13, the conventional value (arXiv:cond-mat/9604124), which we take at the phonons' root mean square energy", "program": "dft", "known_error": "In our tests on 39 superconductors it gave 0.3 to 5.5 times the measured transition temperature, and typically 1.3 times, on 20 its λ was typically 1.5 times the value inferred from experiment, and a few metals that hardly superconduct, or don't, got transitions of up to 12 K."}, "notes": ["The mesh of phonons stands for a supercell 15 Å wide. The electrons' smearing of 0.4 eV, with which the phonons were calculated, can hide a weak charge-density wave.", "Spin–orbit coupling is left out, which may matter with W.", "A transition temperature of zero means that none was found down to 0.1 K.", "The remaining notes are on the crystal's structure and ground state.", "A real form can lie above another if it is made at high pressure or temperature. DFT can also misrank two forms, as r²SCAN puts rutile above anatase, and hcp Co above bcc."], "caution": "Some of these results are doubtful; see the notes after them.", "values": {"electron_phonon_coupling_lambda": 0.23, "three_lowest_branches_share_of_lambda_percent": 12, "most_strongly_coupled_share_of_the_zone_that_gives_half_of_lambda_percent": 42, "superconducting_temperature_K": 0.0, "superconducting_temperature_at_other_mu_star_K": {"0.10": 0, "0.16": 0}, "superconducting_temperature_anisotropic_K": 0.0, "sommerfeld_coefficient_with_phonon_enhancement_mJ_per_K2_per_mol_of_formula_units": 0.79, "states_of_both_spins_at_fermi_level_per_eV_per_atom": 0.27, "plasma_energy_eV": 4.4, "root_mean_square_fermi_speed_1e6_m_per_s": 0.67, "coupling_weighted_logarithmic_mean_phonon_energy_meV": 18, "coupling_weighted_root_mean_square_phonon_energy_meV": 20, "lambda_times_mean_square_phonon_energy_meV2": 87, "phonon_energy_below_which_half_of_lambda_lies_meV": 18, "highest_phonon_energy_meV": 31}, "measured": ["Measured on W (bcc, Im-3m): Sommerfeld coefficient 0.9 mJ/(K²·mol of atoms).", "Measured on W (bcc, Im-3m): electron–phonon coupling constant 0.25.", "Measured on W (Im-3m): electron–phonon coupling constant 0.28 (bulk value).", "Measured on W (Im-3m): electron–phonon coupling constant 0.28 (empirical, from tunnelling, Tc and specific heat).", "Measured on W (Im-3m): plasma energy 7 eV (infrared surface-wave interferometry).", "Measured on W (Im-3m): plasma energy 6.2 eV (295 K, Drude fit).", "Measured: superconducting temperature 3.1 K (β)."], "structure": {"cell": {"a": 5.054}, "sites": [["W", "2a", 0, 0, 0], ["W", "6c", 0.25, 0, 0.5]], "relaxed_in": "r²SCAN", "starting_structure": "a calculated one from the Open Quantum Materials Database"}, "ground_state": {"method": "r²SCAN", "program": "dft", "energy_above_hull_meV_per_atom": 111, "magnetic_order": "none"}, "notes_on_the_results": {"notes": ["The density of states is averaged over much less than 0.1 eV, and a mean over that range differs from it.", "With an eighth of the points on the mesh for the Fermi surface, λ comes out 18% lower. That is usually mostly the coarser mesh's own error, and no error bar. The full mesh's density of states is within 3% of the converged one. The phonons' own mesh wasn't refined. The phonons were calculated directly at none of the wavevectors that would double the primitive cell, so an instability there could be missed.", "The remaining notes are on the crystal's structure and ground state.", "The crystal lies 111 meV per atom above another structure of this formula, a measured one (COD 9006486) in space group Im-3m."]}, "run_times": {"this_property": ["r²SCAN single point, 2 runs (8 atoms): 3 s (5×5×5 k-mesh) and 7 s (686 k-points) on 4 vCPUs (AMD EPYC).", "r²SCAN relaxation (8 atoms, 500 k-points, 2 steps): 4 s on 4 vCPUs (AMD EPYC).", "r²SCAN DFPT electron–phonon coupling with its ground state, Boltzmann resistivity and Eliashberg equations (8 atoms, 6×6×6 k-mesh, 3×3×3 q-mesh, 16×16×16 fine k- and q-mesh): 16 min on 60 vCPUs (AMD EPYC).", "Together these used 16 vCPU-hours."]}}